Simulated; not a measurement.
{"formula": "CaZn2N2", "space_group": "P-3m1", "property": "the gap and the moments in HISS, a hybrid with two range separations", "method": {"name": "a middle-range hybrid, starting from the crystal as relaxed in r²SCAN", "program": "dft", "run_in": "HISS", "in_general": "HISS has exact exchange only at middle range (Lucero et al., 2012). Spin–orbit coupling and zero-point motion are left out. Allowing for those, in our tests it usually beat HSE06 in main-group semiconductors above 1.5 eV (tetrahedral ones mostly within 0.3), copper and silver halides, and wide-gap ionic crystals, though there it stays too narrow. Narrower gaps were too wide, and transition-metal oxides' by up to 3 eV. The DFT code gives the levels and the moments, and our own scripts find the band edges among them.", "caveats": ["The authors of HISS fitted its three parameters partly to the band gaps of a small set of solids, and this crystal may have been among them."]}, "notes": ["The DFT code calculated the crystal as relaxed in r²SCAN, with no atom moved, in HISS, which has exact exchange only at middle range, on PBE: at most 36%, where two electrons are 0.8 Å apart, and none where they meet or are far apart."], "structure": {"cell": {"a": 3.44, "c": 5.977}, "sites": [["Ca", "1a", 0, 0, 0], ["Zn", "2d", "1/3", "2/3", 0.3617], ["N", "2d", "1/3", "2/3", 0.7387]], "relaxed_in": "r²SCAN", "starting_structure": "a calculated one from the Materials Project"}, "values": {"band_gap_by_HISS_in_eV": 2.62, "excess_of_the_least_direct_gap_over_the_band_gap_by_HISS_in_eV": 0}, "notes_on_the_results": {"notes": ["Band gap (HISS): 2.62 eV, direct, at Γ. r²SCAN's own gap is 1.13 eV, and direct."]}, "run_times": {"this_calculation": ["HISS single point (5 atoms, 288 k-points): 12 s on 16 vCPUs (AMD EPYC)."]}}